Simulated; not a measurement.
{"formula": "LaPtZn2Ga", "space_group": "Imm2", "property": "orbital make-up of the electronic states", "method": {"name": "r²SCAN, with Löwdin's projections of the states", "program": "our DFT code", "known_error": "In our tests on 61 crystals, our DFT code and VASP agreed within 0.05 eV on a centre and 1 point on a share nine times in ten, but another choice of orbitals often changes a share by 10 to 60% of itself, and typically moves a centre by 0.1 eV, or by 0.3 for an early metal's d and 0.7 for a metal's p."}, "notes": ["Our DFT code projects the states on free atoms' orbitals, made orthogonal by Löwdin's method, and our own script averages over energy, so counts and shares are approximate.", "A shell's centre is the mean energy of the middle 80% of its filled states, over all its element's atoms, and its marks are the means around their 10% and 90% points. Its count includes its share of the bonds, so a formally empty shell has one too.", "In our tests against measurement (in arXiv:1505.05245 and arXiv:2007.11150), r²SCAN put the d states of Zn and Cd 1.6 to 3.2 eV too high.", "Energies are from the Fermi level, and states are counted down to −12 eV, or −17 for La 5d, Zn 3d, Ga 4s and Ga 4p. A shell may have gaps between its marks, so its centre is a mean and needn't be a level. Weight in a distant band can pull a mark far out, and the centre too.", "Densities of states are of both spins, and are converged to about 5%, except beside narrow peaks and in dips. Those at the Fermi level are averaged over about 0.1 eV, so beside a steep edge they take in its tail.", "The rest of the states lies in shells that aren't named, such as most elements' outer s, or in no orbital, as between the atoms. Most metals' empty p shells aren't projected on, so their neighbours' counts and shares take in part of that weight.", "The d shell of La is wide enough to take in part of the neighbours' states, so its weight in the filled states and at the Fermi level can be too high.", "The f shell of La is empty in the free atom, so its count is mixed in from other states, and its weight in the filled states and at the Fermi level depends much on the projection.", "These states are calculated without spin–orbit coupling, which would split Pt 5d."], "structure": {"cell": {"a": 4.265, "b": 4.292, "c": 10.696}, "sites": [["La", "2a", 0, 0, 0], ["Pt", "2a", 0, 0, 0.3838], ["Zn", "2a", 0, 0, 0.6187], ["Zn", "2b", 0, 0.5, 0.2499], ["Ga", "2b", 0, 0.5, 0.7531]], "relaxed_in": "r²SCAN", "starting_structure": "a calculated one from the Alexandria database"}, "values": {"filled_shells": {"La 5d": {"electrons_per_atom": 2.3, "centre_eV": -2.48, "lower_mark_eV": -6.5, "upper_mark_eV": -0.2}, "La 4f": {"electrons_per_atom": 0.2, "centre_eV": -1.74, "lower_mark_eV": -4.8, "upper_mark_eV": -0.2}, "Pt 5d": {"electrons_per_atom": 9.1, "centre_eV": -3.42, "lower_mark_eV": -5.0, "upper_mark_eV": -2.0}, "Zn 3d": {"electrons_per_atom": 9.9, "centre_eV": -7.39, "lower_mark_eV": -7.7, "upper_mark_eV": -6.9}, "Ga 4s": {"electrons_per_atom": 1.4, "centre_eV": -6.49, "lower_mark_eV": -8.8, "upper_mark_eV": -1.8}, "Ga 4p": {"electrons_per_atom": 2.7, "centre_eV": -2.89, "lower_mark_eV": -6.6, "upper_mark_eV": -0.4}}, "states_at_the_fermi_level_per_eV_per_atom": 0.64, "mean_states_per_eV_per_atom_in_ranges_from_the_fermi_level": {"−1.5 to 0 eV": 0.49, "−0.3 to 0 eV": 0.58, "0 to 0.3 eV": 0.59, "0 to 1.5 eV": 0.45}, "shares_at_the_fermi_level_percent": {"La 5d": 35, "Ga 4p": 23, "Pt 5d": 10, "La 4f": 4, "Ga 4s": 1, "Zn 3d": 1, "the rest": 26}, "states_at_the_fermi_level_per_eV_per_atom_of_its_element": {"La 5d": 1.12, "La 4f": 0.12, "Pt 5d": 0.32, "Zn 3d": 0.016, "Ga 4s": 0.045, "Ga 4p": 0.75}}, "ground_state": {"method": "r²SCAN", "program": "our DFT code", "energy_above_hull_meV_per_atom": 52, "magnetic_order": "none"}, "notes_on_the_results": {"notes": ["Within 1.5 eV of the Fermi level the density of states, per eV and atom and averaged over about 0.1 eV, is highest (0.65) at +0.05 eV. It stays above half of that from −1.63 to +1.23 eV, which reaches beyond those 1.5 eV. Within 1.5 eV of the Fermi level it is lowest (0.27) at the upper end of that range."]}, "run_times": {"this_property": ["Our DFT code, r²SCAN single point with density of states (5 atoms, 9×9×9 k-mesh, 17×17×17 k-mesh for the density of states): 34 s on 16 vCPUs (AMD EPYC)."]}}